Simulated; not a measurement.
{"formula": "Y2GeO5", "space_group": "Pnma", "property": "relaxed structure and formation energy", "method": {"name": "r²SCAN", "program": "dft", "known_error": "On oxides and halides in our tests, it missed measured formation enthalpies by 0.07 eV per atom and volumes by 1% on average. Its competing phases and elements may have used any of our builds. Put on one zero, their energies agreed within 0.13 meV per atom in nine of ten, but about one magnetic run in fifty ended in another state."}, "notes": ["A learned potential took the relaxation's first steps, and DFT finished it. No distortion of lower symmetry was looked for, except any that an order of spins or orbitals brings, so the crystal may be unstable against one.", "The hull is built from a list of measured and predicted phases of these elements, in the same method. Most of those were relaxed by a learned potential and then loosely by DFT, which in a few left the potential's cell as it was.", "In our tests the cohesive energies of 22 transition metals missed by 0.4 eV per atom on average, and a compound carries its elements' errors in proportion.", "A label such as Y1 counts that element's sites, in the structure's order.", "The formation energy is relative to hcp Y (ferromagnetic in r²SCAN, unlike the real metal; the moments lower that metal by about 40 meV per Y atom), diamond Ge and O₂ molecules.", "The relaxed crystal is itself among the listed phases, one from the Materials Project.", "The gap in r²SCAN is typically 20 to 30% too narrow, by our tests."], "structure": {"cell": {"a": 10.272, "b": 3.696, "c": 11.009}, "sites": [["Y", "4c", 0.107, 0.25, 0.2189], ["Y", "4c", 0.1365, 0.25, 0.5552], ["Ge", "4c", 0.1781, 0.25, 0.877], ["O", "4c", 0.0123, 0.25, 0.8437], ["O", "4c", 0.224, 0.25, 0.0352], ["O", "4c", 0.2609, 0.25, 0.7305], ["O", "4c", 0.2689, 0.25, 0.3794], ["O", "4c", 0.4918, 0.25, 0.1049]], "relaxed_in": "r²SCAN", "before_relaxation": {"source": "a calculated one from the Alexandria database", "space_group": "Pnma", "cell": {"a": 10.385, "b": 3.735, "c": 11.131}, "sites": [["Y", "4c", 0.1074, 0.25, 0.22], ["Y", "4c", 0.1362, 0.25, 0.5547], ["Ge", "4c", 0.1772, 0.25, 0.877], ["O", "4c", 0.0118, 0.25, 0.843], ["O", "4c", 0.2235, 0.25, 0.0354], ["O", "4c", 0.2607, 0.25, 0.7302], ["O", "4c", 0.2667, 0.25, 0.3794], ["O", "4c", 0.4913, 0.25, 0.1046]]}}, "values": {"formation_energy_eV_per_atom": -3.175, "energy_above_hull_meV_per_atom": 0, "cohesive_energy_eV_per_atom": 6.47, "band_gap_eV": 4.29, "gap_is_direct": false, "least_direct_gap_eV": 4.7, "density_g_per_cm3": 5.25, "volume_Å3_per_atom": 13.06, "magnetic_order": "none", "dimensions_of_bonding": 3, "is_polar": false, "nearest_neighbours_Å": {"Ge–O": 1.74, "Y–O": 2.27}, "neighbours": {"Y1 and Y2": "7 O at 2.27 to 2.43 Å", "Ge": "5 O at 1.74 to 1.93 Å [GeO₅ square pyramid]", "O1": "1 Ge at 1.74 Å and 2 Y at 2.32 Å", "O2 and O3": "1 Ge at 1.80 to 1.82 Å and 3 Y at 2.30 to 2.35 Å", "O4": "2 Ge at 1.93 Å (147° apart) and 2 Y at 2.37 and 2.43 Å", "O5": "4 Y (1 at 2.27, 1 at 2.31 and 2 at 2.33 Å)"}, "shortest_distances_of_other_pairs_Å": {"Y–Ge": 3.3, "Y–Y": 3.57, "Ge–Ge": 3.7}, "lowest_mixture_of_other_formulas": [{"formula": "Y4GeO8", "space_group": "Pnma", "share_of_atoms": 0.542, "formation_energy_eV_per_atom": -3.446, "structure_is_by_analogy": true}, {"formula": "Y2Ge2O7", "space_group": "Fd-3m", "share_of_atoms": 0.458, "formation_energy_eV_per_atom": -2.854, "structure_is_from": "the Materials Project"}], "energy_above_that_mixture_meV_per_atom": -1}, "measured": ["Measured on Y2GeO5 (phase not stated): density 4.83 g/cm³.", "Measured on Y2GeO5 (C2/c): volume 14.09 Å³/atom (300 K, diffraction)."], "notes_on_the_results": {"notes": ["Through its 7 O, Y1 shares edges with 5 Y and 2 Ge, and corners with 2 Y and 3 Ge. Through its 7 O, Y2 shares edges with 7 Y and 2 Ge, and corners with 2 Y and 1 Ge. Through its 5 O, Ge shares edges with 4 Y, and corners with 4 Y and 2 Ge (Ge–O–Ge 147°).", "Another structure of this formula, a measured one (COD 2222568) in space group C2/c, lies 1 meV per atom below the crystal, which counts as a tie, and its volume is about 8% larger.", "No moments survive from a start with parallel spins.", "The band gap is indirect, from a point near k = (0.33, 0.38, 0) to Γ. The least direct gap lies at Γ. Here k is in the reciprocal axes of the conventional cell."]}, "run_times": {"relaxation_and_ground_state": ["The learned potential PET-MAD, first guess at the structure, which DFT may not use (32 atoms): 10 s on 4 vCPUs (AMD EPYC).", "r²SCAN single point (32 atoms, 24 k-points, spin-polarised): 31 s on 4 vCPUs (AMD EPYC).", "r²SCAN single point (32 atoms, 96 k-points): 14 s on 16 vCPUs (AMD EPYC).", "r²SCAN relaxation (32 atoms, 24 k-points, 5 steps): 13 s on 16 vCPUs (AMD EPYC).", "r²SCAN single point with band energies, 2 runs (32 atoms, 24 k-points): 10 s (bands at 20 k-points) and 19 s (bands at 63 k-points) on 16 vCPUs (AMD EPYC).", "r²SCAN single point with band energies (32 atoms, 24 k-points, bands at 10 k-points): 23 s on 4 vCPUs (AMD EPYC).", "Together these used 19 vCPU-minutes."]}}